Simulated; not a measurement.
{"formula": "Na2Co(CO3)(SO4)", "space_group": "P2_1", "property": "orbital make-up of the electronic states", "method": {"name": "r²SCAN+U (U = 2.3 eV on Co), with Löwdin's projections of the states", "program": "our DFT code", "known_error": "In our tests on eleven compounds of Cr to Ni, VASP's U, which acts on other orbitals than our DFT code's, gave the d states 1 to 9 points more of the valence edge, in one made the lowest empty state another band's, and moved the d states' centre up by up to 0.4 eV and the anion's p down by up to 0.6 in the five where those were compared, while another choice of orbitals often changes a share by 10 to 60% of itself."}, "notes": ["Our DFT code projects the states on free atoms' orbitals, made orthogonal by Löwdin's method, and our own script averages over energy, so counts and shares are approximate.", "A shell's centre is the mean energy of the middle 80% of its filled states, over all its element's atoms, and its marks are the means around their 10% and 90% points. Its count includes its share of the bonds, so a formally empty shell has one too.", "What a shell has below the lowest energy that is counted, as in the 2s bands of N, O and F, is left out, so its count can be short.", "Energies are from the valence-band top, and states are counted down to −12 eV. A shell may have gaps between its marks, so its centre is a mean and needn't be a level. Weight in a distant band can pull a mark far out, and the centre too.", "The U lowers the filled states of the shell that it acts on and raises the empty ones, so these figures depend on its size.", "The shares of the highest filled and the lowest empty state are means over any states that are degenerate with them. Those within 0.3 eV can differ, since a flatter band nearby can outweigh that state.", "The rest of the states lies in shells that aren't named, such as most elements' outer s, or in no orbital, as between the atoms. Most metals' empty p shells aren't projected on, so their neighbours' counts and shares take in part of that weight.", "The remaining notes are on the crystal's structure and ground state.", "In our tests on oxides, the gap in r²SCAN with a U missed measured ones by 0.5 eV on average, and was about as often too wide as too narrow.", "r²SCAN+U can choose the wrong magnetic order, or give one to a crystal that really has none.", "With a U, an order of the d orbitals can distort a crystal far more than it really does."], "caution": "The crystal's structure or ground state is in some doubt; see the notes after the results.", "structure": {"cell": {"a": 5.179, "b": 6.661, "c": 8.915, "beta": 91.38}, "sites": [["Na", "2a", 0.2263, 0, 0.2878], ["Na", "2a", 0.2334, 0.5046, 0.2857], ["Co", "2a", 0.2237, 0.2465, 0.8566], ["C", "2a", 0.2808, 0.2522, 0.5824], ["S", "2a", 0.2795, 0.75, 0.9204], ["O", "2a", 0.0534, 0.245, 0.6402], ["O", "2a", 0.1674, 0.7512, 0.0724], ["O", "2a", 0.1934, 0.57, 0.8374], ["O", "2a", 0.1937, 0.9293, 0.8357], ["O", "2a", 0.3185, 0.2535, 0.4442], ["O", "2a", 0.4321, 0.2498, 0.0632], ["O", "2a", 0.4702, 0.2579, 0.6822]], "relaxed_in": "r²SCAN+U (U = 2.3 eV on Co)", "starting_structure": "a calculated one from the Materials Project"}, "values": {"filled_shells": {"Co 3d": {"electrons_per_atom": 7.2, "centre_eV": -2.82, "lower_mark_eV": -5.6, "upper_mark_eV": -0.8}, "C 2p": {"electrons_per_atom": 1.4, "centre_eV": -6.07, "lower_mark_eV": -6.7, "upper_mark_eV": -5.1}, "S 3p": {"electrons_per_atom": 1.2, "centre_eV": -7.71, "lower_mark_eV": -8.5, "upper_mark_eV": -4.8}, "O 2p": {"electrons_per_atom": 4.9, "centre_eV": -3.98, "lower_mark_eV": -8.0, "upper_mark_eV": -1.3}}, "shares_within_0.3_eV_of_the_valence_band_top_percent": {"O 2p": 86, "Co 3d": 13, "the rest": 1}, "shares_within_0.3_eV_of_the_conduction_band_bottom_percent": {"Co 3d": 95, "O 2p": 3, "the rest": 2}, "shares_of_the_highest_filled_state_percent": {"O 2p": 86, "Co 3d": 12, "the rest": 1}, "shares_of_the_lowest_empty_state_percent": {"Co 3d": 95, "O 2p": 3, "S 3p": 1, "the rest": 2}}, "ground_state": {"method": "r²SCAN+U", "program": "our DFT code", "energy_above_hull_meV_per_atom": 57, "magnetic_order": "antiferromagnetic"}, "notes_on_the_results": {"notes": ["The remaining notes are on the crystal's structure and ground state.", "The crystal's relaxation began in space group P2_1/m with 24 atoms in the primitive cell, and didn't keep that symmetry.", "The electrons with a U may settle in several states, and this is the lowest that a search found in this cell."]}, "run_times": {"this_property": ["Our DFT code, r²SCAN+U single point with density of states (48 atoms, 45 k-points, 385-point k-mesh for the density of states, spin-polarised): 25 min on 16 vCPUs (Intel Xeon)."]}}